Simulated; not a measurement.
{"formula": "TaV2", "space_group": "Fd-3m", "property": "lattice thermal conductivity", "of": {"temperature_K": 600}, "method": {"name": "the phonons' Boltzmann equation with three-phonon, four-phonon and isotope scattering but none by electrons, and wave-like tunnelling between branches, on forces from r²SCAN", "program": "The DFT code, phono3py 4.13 and FourPhonon 1.3, with our own scripts for the force constants", "known_error": "In our test on six metals, against the lattice's part in published calculations that have the electrons' scattering, three came within 15% and three were about 2 to 4 times too high, and four carbides and nitrides that we checked for their high values were 4 to 9 times too high."}, "notes": ["The conductivity is a mean over directions, for the perfect lattice as it is at 0 K, whether or not that survives to this temperature.", "The force constants were fitted to the forces in 78 randomly displaced supercells, without the long-range forces of Born charges, which need a gap.", "In r²SCAN the crystal has no gap, or one of under 0.1 eV. Heat that electrons carry, which is most of a good metal's, is left out, and so is their scattering of phonons. In our test, InAs, InSb and black phosphorus, whose calculated gaps are under 0.1 eV, came within 13% of their measured conductivities. Cu, TiC and θ-TaN came within 15% of the lattice's part in published calculations that have that scattering, but W was 4 times as high. Al was about 2 to 3.5 times as high as published even without it. TiN, HfN, TaC and NbC, which were checked for their high values, were 4 to 9 times as high as published lattice parts.", "The strongest bonds set the cubic forces' share, which says little of a loosely held atom.", "The carriers' medians are weighted by the heat that each mode carries, and that of the free path needn't be the product of the other two. These medians follow whichever modes still carry the heat, so more scattering can raise them.", "Branches are counted from the lowest at each wavevector.", "The phonons' mesh has 2,197 wavevectors, and a listed mode's share of the heat is that of all its equivalent wavevectors together. The modes nearest Γ also stand for the longer waves that the mesh misses, so their shares, and those of the lowest frequencies, depend on the mesh.", "Tunnelling between branches is in the conductivity, and is left out of the shares of the heat and of the medians. Tunnelling isn't calculated again for any figure in grains, with one isotope or without four-phonon scattering.", "The grains' walls are taken to scatter every phonon.", "The heat capacity and the diffusivity too are the vibrations' alone.", "The supercells' electrons are smeared by 0.2 eV, which weakens any anomaly that comes from the Fermi surface.", "Wavevectors q are in the reciprocal axes of the conventional cell.", "The values leave out spin–orbit coupling.", "The remaining notes are on the crystal's structure and ground state.", "A real form can lie above another if it is made at high pressure or temperature. DFT can also misrank two forms, as r²SCAN puts rutile above anatase, and hcp Co above bcc."], "caution": "Some of these results are doubtful; see the notes after them.", "structure": {"origin_choice": 2, "cell": {"a": 7.099}, "sites": [["Ta", "8a", 0.125, 0.125, 0.125], ["V", "16d", 0.5, 0.5, 0.5]], "relaxed_in": "r²SCAN", "starting_structure": "a measured one from the Crystallography Open Database"}, "values": {"conductivity_W_per_m_K": 13, "isotopically_pure_conductivity_W_per_m_K": 13, "conductivity_in_100_nm_grains_W_per_m_K": 8.4, "lattice_thermal_diffusivity_mm2_per_s": 4.9, "isochoric_heat_capacity_MJ_per_m3_K": 2.72, "heat_carriers": {"median_free_path_nm": 34, "median_speed_km_per_s": 2.4, "median_lifetime_ps": 13, "percent_of_heat_capacity_that_carries_half_the_heat": 2.6}, "frequency_below_which_heat_is_carried_cm-1": {"50%": 73, "90%": 207}, "percent_of_heat_by_frequency_cm-1": {"0 to 50": 29, "50 to 100": 42, "100 to 150": 15, "150 to 200": 3, "200 to 250": 5, "250 to 300": 4, "over 300": 2}, "percent_of_heat_by_branch": {"1": 24, "2": 27, "3": 29, "4": 3, "5": 2, "6": 2, "7 to 18": 14}, "modes_that_carry_the_most_heat": [{"branch": 3, "at": "q = (1/13, 1/13, 1/13)", "equivalent_wavevectors": 8, "frequency_cm-1": 32, "speed_km_per_s": 5.0, "lifetime_ps": 100, "percent_of_heat": 5.9}, {"branch": 3, "at": "q = (2/13, 0, 0)", "equivalent_wavevectors": 6, "frequency_cm-1": 38, "speed_km_per_s": 5.1, "lifetime_ps": 99, "percent_of_heat": 4.3}, {"branch": 3, "at": "q = (3/13, 1/13, 1/13)", "equivalent_wavevectors": 24, "frequency_cm-1": 60, "speed_km_per_s": 4.7, "lifetime_ps": 36, "percent_of_heat": 4.0}, {"branch": 2, "at": "q = (1/13, 1/13, 1/13)", "equivalent_wavevectors": 8, "frequency_cm-1": 15, "speed_km_per_s": 2.4, "lifetime_ps": 190, "percent_of_heat": 2.5}, {"branch": 1, "at": "q = (1/13, 1/13, 1/13)", "equivalent_wavevectors": 8, "frequency_cm-1": 15, "speed_km_per_s": 2.4, "lifetime_ps": 190, "percent_of_heat": 2.5}, {"branch": 3, "at": "q = (2/13, 2/13, 0)", "equivalent_wavevectors": 12, "frequency_cm-1": 52, "speed_km_per_s": 4.8, "lifetime_ps": 34, "percent_of_heat": 2.1}, {"branch": 2, "at": "q = (2/13, 2/13, 0)", "equivalent_wavevectors": 12, "frequency_cm-1": 25, "speed_km_per_s": 2.5, "lifetime_ps": 120, "percent_of_heat": 2.0}, {"branch": 2, "at": "q = (3/13, 1/13, 1/13)", "equivalent_wavevectors": 24, "frequency_cm-1": 28, "speed_km_per_s": 2.4, "lifetime_ps": 57, "percent_of_heat": 1.6}], "heat_capacity_weighted_anharmonic_linewidth_percent_of_frequency": 0.56, "cubic_forces_at_classical_thermal_displacements_percent_of_harmonic": 13, "four_phonon_percent_of_heat_carrying_phonons_scattering": 7, "tunnelling_percent_of_conductivity": 1}, "ground_state": {"method": "r²SCAN", "program": "dft", "energy_above_hull_meV_per_atom": 15, "magnetic_order": "none"}, "notes_on_the_results": {"notes": ["Its phonons live so long that scattering by electrons, which is left out, may well dominate. So the conductivity may be several times too high, and fall too fast with temperature.", "The conductivity would be 7% higher without four-phonon scattering, and 2% lower in the relaxation-time approximation.", "Our own correction for the longest sound waves, which phono3py's mesh samples poorly, gives 9% of the conductivity.", "A separate calculation of its harmonic spectrum, by frozen waves, found no imaginary mode at its own wavevectors.", "The remaining notes are on the crystal's structure and ground state.", "The crystal lies 15 meV per atom above another structure of this formula, one built by analogy in space group P6_3/mmc."]}, "run_times": {"this_property": ["Drawing of randomly displaced supercells: 1 s on 4 vCPUs (AMD EPYC).", "r²SCAN single point, 68 runs: from 15 s (24 atoms, 45 k-points) to 59 s (30 atoms, 80 k-points) on 16 vCPUs, summing to 33 min.", "r²SCAN single point, 14 runs (18 atoms): from 38 s to 49 s (both of those: 60 k-points) on 4 vCPUs (AMD EPYC), summing to 10 min.", "phono3py and FourPhonon, phonon Boltzmann transport with three-phonon scattering and randomly sampled four-phonon processes, after a fit of force constants to given forces (6 atoms, 2,197 three-phonon q-points): 59 s on 16 vCPUs (AMD EPYC).", "Together these used 9.6 vCPU-hours."]}}